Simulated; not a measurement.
{"formula": "Cu2Au4Zn3", "space_group": "C2/m", "property": "orbital make-up of the electronic states", "method": {"name": "r²SCAN, with Löwdin's projections of the states", "program": "our DFT code", "known_error": "In our tests on 61 crystals, our DFT code and VASP agreed within 0.05 eV on a centre and 1 point on a share nine times in ten, but another choice of orbitals often changes a share by 10 to 60% of itself, and typically moves a centre by 0.1 eV, or by 0.3 for an early metal's d and 0.7 for a metal's p."}, "notes": ["Our DFT code projects the states on free atoms' orbitals, made orthogonal by Löwdin's method, and our own script averages over energy, so counts and shares are approximate.", "A shell's centre is the mean energy of the middle 80% of its filled states, over all its element's atoms, and its marks are the means around their 10% and 90% points. Its count includes its share of the bonds, so a formally empty shell has one too.", "In our tests against measurement (in arXiv:1505.05245 and arXiv:2007.11150), r²SCAN put the d states of Zn and Cd 1.6 to 3.2 eV too high.", "Energies are from the Fermi level, and states are counted down to −12 eV, or −17 for Zn 3d. A shell may have gaps between its marks, so its centre is a mean and needn't be a level. Weight in a distant band can pull a mark far out, and the centre too.", "Densities of states are of both spins, and are converged to about 5%, except beside narrow peaks and in dips. Those at the Fermi level are averaged over about 0.1 eV, so beside a steep edge they take in its tail.", "These states are calculated without spin–orbit coupling, which would split Au 5d."], "caution": "Some of these results are doubtful; see the notes after them.", "structure": {"cell": {"a": 8.719, "b": 3.899, "c": 8.297, "beta": 107.35}, "sites": [["Cu", "4i", 0.3207, 0, 0.7729], ["Au", "4i", 0.0227, 0, 0.335], ["Au", "4i", 0.3372, 0, 0.1123], ["Zn", "2a", 0, 0, 0], ["Zn", "4i", 0.3382, 0, 0.4424]], "relaxed_in": "r²SCAN", "starting_structure": "a calculated one from the Alexandria database"}, "values": {"filled_shells": {"Cu 3d": {"electrons_per_atom": 9.8, "centre_eV": -2.76, "lower_mark_eV": -4.4, "upper_mark_eV": -2.1}, "Au 5d": {"electrons_per_atom": 9.8, "centre_eV": -5.17, "lower_mark_eV": -7.1, "upper_mark_eV": -3.2}, "Zn 3d": {"electrons_per_atom": 10.0, "centre_eV": -7.85, "lower_mark_eV": -8.2, "upper_mark_eV": -6.8}}, "states_at_the_fermi_level_per_eV_per_atom": 0.27, "mean_states_per_eV_per_atom_in_ranges_from_the_fermi_level": {"−1.5 to 0 eV": 0.28, "−0.3 to 0 eV": 0.24, "0 to 0.3 eV": 0.29, "0 to 1.5 eV": 0.24}, "shares_at_the_fermi_level_percent": {"Au 5d": 12, "Cu 3d": 6, "Zn 3d": 1, "the rest": 81}, "states_at_the_fermi_level_per_eV_per_atom_of_its_element": {"Cu 3d": 0.079, "Au 5d": 0.071, "Zn 3d": 0.006}}, "ground_state": {"method": "r²SCAN", "program": "our DFT code", "energy_above_hull_meV_per_atom": 15, "magnetic_order": "none"}, "notes_on_the_results": {"notes": ["Within 1.5 eV of the Fermi level the density of states, per eV and atom and averaged over about 0.1 eV, is highest (0.35) at the lower end of that range. Within 1.5 eV of the Fermi level it is lowest (0.20) at +1.25 eV.", "The rest of the states lies in shells that aren't named, such as most elements' outer s, or in no orbital, as between the atoms. At the Fermi level it is so large that the named shells are a poor description. Most metals' empty p shells aren't projected on, so their neighbours' counts and shares take in part of that weight."]}, "run_times": {"this_property": ["Our DFT code, r²SCAN single point with density of states (9 atoms, 500 k-points, 3,249-point k-mesh for the density of states): 61 s on 16 vCPUs (Intel Xeon)."]}}